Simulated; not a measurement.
{"formula": "CuGaTe2", "space_group": "R3m", "property": "surface energy and work function", "of": {"face": "(1 0 -1 1)", "terminations": ["half a plane of Te, with Cu at 1.31 Å beneath it as cut", "half a plane of Te, with Ga at 0.45 Å beneath it as cut"]}, "method": {"name": "r²SCAN+rVV10 on a slab", "program": "dft", "known_error": "In our r²SCAN tests, work functions were 0.2 eV too low on average and up to 0.7 (37 faces of 16 crystals), and five elements' mean surface energies within 21% of measurement; compounds' are untested."}, "notes": ["The surface stress is rough: in our test on one face of a metal, it went from 0.8 to 1.9 N/m with the mesh and the thickness.", "The cut leaves half of one plane on each side, and a face that ends in a whole plane can have very different values.", "The slab's two sides differ, so its energy and stress are their means, and any pair of numbers is in the order of the terminations.", "The slab is bare and stoichiometric. A learned potential (PET-OMat) chose its cut and starting positions, from which r²SCAN+rVV10 relaxed it, with its middle held. A reconstruction may have been missed, and no other thickness was tried.", "The values leave out spin–orbit coupling.", "The remaining notes are on the crystal's structure and ground state.", "r²SCAN+rVV10 puts Cu's and Ag's filled d levels too high, so such a compound's gap is typically 0.6 to 1.1 eV too narrow, and can close."], "caution": "Some of these results are doubtful; see the notes after them.", "structure": {"cell": {"a": 4.258, "c": 20.685}, "sites": [["Cu", "3a", 0, 0, 0], ["Ga", "3a", 0, 0, 0.4849], ["Te", "3a", 0, 0, 0.3617], ["Te", "3a", 0, 0, 0.8743]], "relaxed_in": "r²SCAN+rVV10", "starting_structure": "a calculated one from the Materials Project", "slab": {"atoms": 32, "thickness_A": 14.5, "surface_cell": {"a": 7.32, "b": 8.52, "gamma": 73.1}}}, "values": {"mean_surface_energy_J_per_m2": 0.54, "work_function_eV": [5.23, 4.14], "mean_tensile_surface_stress_averaged_over_directions_N_per_m": 1.0, "outer_atoms_move_out_from_slab_middle_A": [{"Te": -0.04}, {"Te": 0.14}]}, "ground_state": {"method": "r²SCAN+rVV10", "program": "dft", "energy_above_hull_meV_per_atom": 61, "magnetic_order": "none"}, "notes_on_the_results": {"notes": ["Relaxing forms new Cu–Ga bonds of 2.48 Å.", "It moves Ga atoms by up to 2.6 Å, so the values are of a face that has rearranged, and may no longer end as it was cut.", "The cut breaks 5.0 Cu–Te (2.53 Å) and 5.0 Ga–Te (2.55 to 2.72 Å) bonds per nm², for the two new faces together.", "Another cut of this face gives 0.55 J/m², as the mean of its two sides.", "Another cut of this face, which the learned potential puts about as low or lower, wasn't calculated to the end or failed a check.", "The remaining notes are on the crystal's structure and ground state.", "The crystal lies 61 meV per atom above another structure of this formula, a measured one (COD 1542204) in space group I-42d."]}, "run_times": {"this_property": ["The learned potential PET-OMat, first guess at the structure, which DFT may not use (4 atoms): 6 s on 4 vCPUs (AMD EPYC).", "The learned potential PET-OMat, screening and relaxations of candidate slabs, 3 runs (at most 112 atoms): from 38 s (1 face) to 1.9 min (12 faces) on 16 vCPUs (AMD EPYC), summing to 3.4 min.", "r²SCAN+rVV10 relaxation in a fixed cell, 5 runs (cell with vacuum): from 8 s (8 atoms, 81 k-points, 4 steps) to 3.2 min (32 atoms, 25 k-points, 6 steps) on 16 vCPUs (Intel Xeon), summing to 9.1 min.", "r²SCAN+rVV10 single point, 2 runs: 17 s (8 atoms, 169 k-points, cell with vacuum) and 49 s (4 atoms, 1,690 k-points) on 4 vCPUs (Intel Xeon).", "r²SCAN+rVV10 single point, 7 runs: from 51 s (8 atoms, 1,008 k-points) to 2.4 min (32 atoms, 56 k-points, cell with vacuum) on 16 vCPUs (Intel Xeon), summing to 11 min.", "Together these used 6.2 vCPU-hours.", "These runs were for 5 cuts of its faces together."]}}